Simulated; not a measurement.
{"formula": "GaCr2VO6", "space_group": "R3", "property": "band gap", "method": {"name": "HSE06, without phonons or spin–orbit coupling", "program": "dft", "known_error": "In our tests on 44 magnetic insulators of 3d metals, HSE06 missed the measured gap, mostly an edge of absorption, by 0.7 eV on average, and was usually too wide."}, "notes": ["Whether the gap is direct is judged in the zone of the magnetic cell, which is twice as large as the crystal's primitive cell and folds its bands.", "Excitations within a partly filled d shell can absorb light far below this gap.", "The remaining notes are on the crystal's structure and ground state.", "r²SCAN+U can choose the wrong magnetic order, or give one to a crystal that really has none."], "values": {"band_gap_eV": 3.07, "gap_type": "indirect", "least_direct_gap_eV": 3.11, "sizes_of_the_largest_moments_within_atomic_spheres_μB": {"Cr": 2.45, "V": 1.52}}, "structure": {"cell": {"a": 4.999, "c": 13.633}, "sites": [["Ga", "3a", 0, 0, 0], ["Cr", "3a", 0, 0, 0.2025], ["Cr", "3a", 0, 0, 0.7049], ["V", "3a", 0, 0, 0.5035], ["O", "9b", 0.0006, 0.3063, 0.6069], ["O", "9b", 0.0331, 0.672, 0.7725]], "relaxed_in": "r²SCAN+U (U = 1 eV on Cr and 1 eV on V)", "starting_structure": "a calculated one from the Alexandria database"}, "ground_state": {"method": "r²SCAN+U", "program": "dft", "energy_above_hull_meV_per_atom": 21, "band_gap_eV": 1.6, "magnetic_order": "antiferromagnetic"}, "run_times": {"this_property": ["HSE06 single point with band energies (20 atoms, 49 k-points, bands at 8 k-points, spin-polarised): 93 s on 16 vCPUs (AMD EPYC)."]}}